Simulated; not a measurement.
{"formula": "Cr3Co3B8", "space_group": "Pmm2", "property": "relaxed structure and formation energy", "method": {"name": "r²SCAN", "program": "dft", "known_error": "On magnetic metals in our tests, it missed measured formation enthalpies by 0.08 eV per atom and volumes by 2% on average. Its competing phases and elements may have used any of our builds. Put on one zero, their energies agreed within 0.13 meV per atom in nine of ten, but about one magnetic run in fifty ended in another state."}, "notes": ["A learned potential took the relaxation's first steps, and DFT finished it. No distortion of lower symmetry was looked for, except any that an order of spins or orbitals brings, so the crystal may be unstable against one.", "The hull is built from a list of measured and predicted phases of these elements, in the same method. Most of those were relaxed by a learned potential and then loosely by DFT, which in a few left the potential's cell as it was.", "In our tests the cohesive energies of 22 transition metals missed by 0.4 eV per atom on average, and a compound carries its elements' errors in proportion.", "The states at the Fermi level are averaged over about 0.1 eV.", "A label such as Cr1 counts that element's sites, in the structure's order.", "Our list of phases has no other structure of this formula, so none was compared.", "r²SCAN puts the magnetic metals Cr, Fe and Co too low in energy beside many of their compounds, so one that has been made can seem unstable, most of all where that element is among its competing phases. In our tests, the formation energies of CoSb, Co₂P, Zr₂Co, HfCo₂, FeGe, FeSi and Cr₃Si lay about 0.1 to 0.2 eV per atom above measured ones, but those of Pt's alloys with Cr or Fe (CrPt₃, FePt, FePt₃ and Fe₃Pt) lay about as far below."], "caution": "Some of these results are doubtful; see the notes after them.", "structure": {"cell": {"a": 2.917, "b": 2.952, "c": 12.413}, "sites": [["Cr", "1a", 0, 0, 0], ["Cr", "1b", 0, 0.5, 0.1894], ["Cr", "1c", 0.5, 0, 0.6818], ["Co", "1a", 0, 0, 0.3712], ["Co", "1d", 0.5, 0.5, 0.5001], ["Co", "1d", 0.5, 0.5, 0.8631], ["B", "1a", 0, 0, 0.5351], ["B", "1a", 0, 0, 0.8284], ["B", "1b", 0, 0.5, 0.6124], ["B", "1b", 0, 0.5, 0.7514], ["B", "1c", 0.5, 0, 0.1198], ["B", "1c", 0.5, 0, 0.2588], ["B", "1d", 0.5, 0.5, 0.0394], ["B", "1d", 0.5, 0.5, 0.3357]], "relaxed_in": "r²SCAN", "before_relaxation": {"source": "a calculated one, made by putting other elements into a structure from the Materials Project or the Crystallography Open Database and relaxing it with the learned potential PET-OMat", "space_group": "Pmm2", "cell": {"a": 2.933, "b": 2.973, "c": 12.475}, "sites": [["Cr", "1a", 0, 0, 0], ["Cr", "1b", 0, 0.5, 0.1883], ["Cr", "1c", 0.5, 0, 0.6818], ["Co", "1a", 0, 0, 0.3711], ["Co", "1d", 0.5, 0.5, 0.5008], ["Co", "1d", 0.5, 0.5, 0.8643], ["B", "1a", 0, 0, 0.5362], ["B", "1a", 0, 0, 0.8278], ["B", "1b", 0, 0.5, 0.6131], ["B", "1b", 0, 0.5, 0.7516], ["B", "1c", 0.5, 0, 0.1199], ["B", "1c", 0.5, 0, 0.2585], ["B", "1d", 0.5, 0.5, 0.0412], ["B", "1d", 0.5, 0.5, 0.3355]]}}, "values": {"formation_energy_eV_per_atom": -0.308, "energy_above_hull_meV_per_atom": 25, "cohesive_energy_eV_per_atom": 5.61, "band_gap_eV": 0.0, "states_at_fermi_level_per_eV_per_atom": 0.38, "unenhanced_sommerfeld_coefficient_mJ_per_K2_per_mol_of_atoms": 0.9, "density_g_per_cm3": 6.51, "volume_Å3_per_atom": 7.63, "magnetic_order": "ferrimagnetic", "kind_of_order_is_decided_in_this_method": false, "net_moment_μB_per_formula_unit": 0.36, "dimensions_of_bonding": 3, "is_polar": true, "nearest_neighbours_Å": {"B–B": 1.72, "Co–B": 2.01, "Cr–B": 2.08}, "neighbours": {"Cr1": "7 B (2 at 2.08 and 5 at 2.13 Å), 4 Co at 2.68 Å and 6 Cr (2 at 2.78, 2 at 2.92 and 2 at 2.95 Å)", "Cr2": "12 B (8 at 2.25, 2 at 2.33 and 2 at 2.36 Å), 2 Co at 2.70 Å and 6 Cr (2 at 2.78, 2 at 2.92 and 2 at 2.95 Å)", "Cr3": "12 B (8 at 2.25 and 4 at 2.33 Å), 4 Co at 2.69 Å and 4 Cr (2 at 2.92 and 2 at 2.95 Å)", "Co1 and Co2": "7 B at 2.02 to 2.12 Å, 4 Co at 2.62 Å and 2 Cr at 2.69 to 2.70 Å", "Co3": "7 B (2 at 2.01, 4 at 2.12 and 1 at 2.19 Å) and 6 Cr (4 at 2.68 and 2 at 2.69 Å)", "B1 and B8": "2 B at 1.76 Å (114° apart), 5 Co at 2.03 to 2.12 Å and 2 Cr at 2.33 Å", "B2": "2 B at 1.76 Å (114° apart), 4 Co at 2.12 Å and 3 Cr (1 at 2.13 and 2 at 2.33 Å)", "B3, B4 and B6": "3 B at 1.72 to 1.76 Å, 2 Co at 2.01 to 2.02 Å and 4 Cr at 2.25 Å", "B5": "3 B (1 at 1.73 and 2 at 1.78 Å) and 6 Cr (2 at 2.08 and 4 at 2.25 Å)", "B7": "2 B at 1.78 Å (112° apart), 6 Cr (4 at 2.13 and 2 at 2.36 Å) and 1 Co at 2.19 Å"}, "lowest_mixture_of_other_formulas": [{"formula": "CoB", "space_group": "Pnma", "share_of_atoms": 0.429, "formation_energy_eV_per_atom": -0.287, "structure_is_from": "the Materials Project"}, {"formula": "CrB2", "space_group": "P6/mmm", "share_of_atoms": 0.429, "formation_energy_eV_per_atom": -0.351, "structure_is_from": "the Materials Project"}, {"formula": "CrB", "space_group": "I4_1/amd", "share_of_atoms": 0.143, "formation_energy_eV_per_atom": -0.424, "structure_is_from": "the Materials Project"}], "energy_above_that_mixture_meV_per_atom": 25}, "notes_on_the_results": {"notes": ["The formation energy is relative to antiferromagnetic bcc Cr, ferromagnetic fcc Co (lower in r²SCAN than its usual form) and α-rhombohedral B.", "The magnetic order is undecided, since the lowest states are too close to rank with confidence. DFT often gives a metal weak moments that the real one lacks, so this one's may not be real."]}, "run_times": {"relaxation_and_ground_state": ["The learned potential PET-OMat, first guess at the structure, which DFT may not use (14 atoms): 8 s on 4 vCPUs (AMD EPYC).", "r²SCAN single point, 3 runs (14 atoms): from 12 s (392 k-points, light settings) to 30 s (80 k-points, spin-polarised) on 4 vCPUs (AMD EPYC), summing to 64 s.", "r²SCAN single point, 27 runs (spin-polarised): from 12 s (14 atoms, 400 k-points, light settings) to 3.2 min (28 atoms, 400 k-points) on 16 vCPUs, summing to 21 min.", "r²SCAN relaxation, 9 runs (spin-polarised): from 24 s (14 atoms, 324 k-points, 6 steps) to 2.0 min (28 atoms, 400 k-points, 6 steps) on 16 vCPUs, summing to 8.7 min.", "r²SCAN single point (28 atoms, 200 k-points, spin-polarised, light settings): 73 s on 16 vCPUs (Intel Xeon).", "r²SCAN single point with band energies (28 atoms, 432 k-points, bands at 207 k-points, spin-polarised): 2.3 min on 16 vCPUs (AMD EPYC).", "Together these used 9.0 vCPU-hours."]}}